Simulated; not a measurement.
{"formula": "Sc2Ni2Pd", "space_group": "P4/mbm", "property": "orbital make-up of the electronic states", "method": {"name": "r²SCAN, with Löwdin's projections of the states", "program": "our DFT code", "known_error": "In our tests on 61 crystals, our DFT code and VASP agreed within 0.05 eV on a centre and 1 point on a share nine times in ten, but another choice of orbitals often changes a share by 10 to 60% of itself, and typically moves a centre by 0.1 eV, or by 0.3 for an early metal's d and 0.7 for a metal's p."}, "notes": ["Our DFT code projects the states on free atoms' orbitals, made orthogonal by Löwdin's method, and our own script averages over energy, so counts and shares are approximate.", "A shell's centre is the mean energy of the middle 80% of its filled states, over all its element's atoms, and its marks are the means around their 10% and 90% points. Its count includes its share of the bonds, so a formally empty shell has one too.", "Energies are from the Fermi level, and states are counted down to −12 eV, or −17 for Sc 3d. A shell may have gaps between its marks, so its centre is a mean and needn't be a level. Weight in a distant band can pull a mark far out, and the centre too.", "Densities of states are of both spins, and are converged to about 5%, except beside narrow peaks and in dips. Those at the Fermi level are averaged over about 0.1 eV, so beside a steep edge they take in its tail.", "The rest of the states lies in shells that aren't named, such as most elements' outer s, or in no orbital, as between the atoms. Most metals' empty p shells aren't projected on, so their neighbours' counts and shares take in part of that weight.", "The d shell of Sc is wide enough to take in part of the neighbours' states, so its weight in the filled states and at the Fermi level can be too high."], "values": {"filled_shells": {"Sc 3d": {"electrons_per_atom": 1.8, "centre_eV": -2.36, "lower_mark_eV": -4.1, "upper_mark_eV": -0.4}, "Ni 3d": {"electrons_per_atom": 8.9, "centre_eV": -2.03, "lower_mark_eV": -3.3, "upper_mark_eV": -1.0}, "Pd 4d": {"electrons_per_atom": 9.4, "centre_eV": -3.12, "lower_mark_eV": -4.1, "upper_mark_eV": -1.5}}, "states_at_the_fermi_level_per_eV_per_atom": 0.55, "mean_states_per_eV_per_atom_in_ranges_from_the_fermi_level": {"−1.5 to 0 eV": 0.99, "−0.3 to 0 eV": 0.58, "0 to 0.3 eV": 0.63, "0 to 1.5 eV": 0.77}, "shares_at_the_fermi_level_percent": {"Sc 3d": 38, "Ni 3d": 25, "Pd 4d": 6, "the rest": 31}, "states_at_the_fermi_level_per_eV_per_atom_of_its_element": {"Sc 3d": 0.52, "Ni 3d": 0.34, "Pd 4d": 0.17}}, "structure": {"cell": {"a": 6.817, "c": 3.356}, "sites": [["Sc", "4g", 0.1794, 0.6794, 0], ["Ni", "4h", 0.3791, 0.8791, 0.5], ["Pd", "2b", 0, 0, 0.5]], "relaxed_in": "r²SCAN", "starting_structure": "a calculated one from the Alexandria database"}, "ground_state": {"method": "r²SCAN", "program": "our DFT code", "energy_above_hull_meV_per_atom": 94, "magnetic_order": "none"}, "notes_on_the_results": {"notes": ["Within 1.5 eV of the Fermi level the density of states, per eV and atom and averaged over about 0.1 eV, is highest (3.27) at the lower end of that range. Within 1.5 eV of the Fermi level it is lowest (0.45) at −0.70 eV."]}, "run_times": {"this_property": ["Our DFT code, r²SCAN single point with density of states (10 atoms, 275 k-points, 2,000-point k-mesh for the density of states): 26 s on 16 vCPUs (Intel Xeon)."]}}